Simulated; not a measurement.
{"formula": "MgGeO3", "space_group": "P2_1/m", "property": "lattice thermal conductivity", "of": {"temperature_K": 600}, "method": {"name": "the phonons' Boltzmann equation with three-phonon, four-phonon and isotope scattering, and wave-like tunnelling between branches, on forces from r²SCAN+rVV10", "program": "The DFT code, phono3py 4.13 and FourPhonon 1.3, with our own scripts for the force constants", "known_error": "In our test of r²SCAN+rVV10 near 300 K on 14 crystals of layers or chains, and none of molecules, it was typically a factor of 1.4 from the measured value, and mostly too high."}, "notes": ["The crystal is taken as perfectly ordered, and any mixing of its elements on one kind of site, as in a solid solution, would usually lower the conductivity, and greatly if their masses differ widely.", "The conductivity is a mean over directions, for the perfect lattice as it is at 0 K, whether or not that survives to this temperature.", "The force constants were fitted to the forces in 142 randomly displaced supercells, with Born charges found by perturbation theory with r²SCAN.", "Across weak bonds the value is the least sure: in three layered crystals, other random supercells moved it by 11 to 24%, and the ratio of the best direction to the worst by up to 37%.", "The strongest bonds set the cubic forces' share, which says little of a loosely held atom.", "The carriers' medians are weighted by the heat that each mode carries, and that of the free path needn't be the product of the other two. These medians follow whichever modes still carry the heat, so more scattering can raise them.", "The carriers' speed along a direction is only its part that way, and the figures that name no direction are of the mean.", "Branches are counted from the lowest at each wavevector.", "The phonons' mesh has 945 wavevectors, and a listed mode's share of the heat is that of all its equivalent wavevectors together. The modes nearest Γ also stand for the longer waves that the mesh misses, so their shares, and those of the lowest frequencies, depend on the mesh.", "Tunnelling between branches is in the conductivity, and is left out of the shares of the heat and of the medians.", "An element's sites are numbered in the order in which the structure lists them.", "Wavevectors q are in the reciprocal axes of the conventional cell.", "The remaining notes are on the crystal's structure and ground state.", "The gap in r²SCAN+rVV10 is typically 20 to 30% too narrow, by our tests."], "caution": "Some of these results are doubtful; see the notes after them.", "values": {"conductivity_W_per_m_K": 9.1, "conductivity_by_axis_W_per_m_K": {"a": 7.2, "b": 18, "c": 2.8}, "principal_conductivities_W_per_m_K": [2.5, 7.3, 18], "isotopically_pure_conductivity_W_per_m_K": 9.2, "conductivity_in_100_nm_grains_W_per_m_K": 7.4, "conductivity_by_axis_within_one_100_nm_grain_W_per_m_K": {"a": 5.7, "b": 14, "c": 2.4}, "frequency_below_which_heat_is_carried_in_100_nm_grains_cm-1": {"50%": 124, "90%": 327}, "percent_of_heat_by_the_lowest_three_branches_in_100_nm_grains": 48, "lattice_thermal_diffusivity_mm2_per_s": 2.9, "isochoric_heat_capacity_MJ_per_m3_K": 3.15, "heat_carriers": {"median_free_path_nm": 13, "median_speed_km_per_s": 3.7, "median_lifetime_ps": 3.4, "percent_of_heat_capacity_that_carries_half_the_heat": 3.1}, "heat_carriers_along_the_best_direction": {"median_speed_km_per_s": 3.4, "median_lifetime_ps": 3.0, "percent_of_heat_capacity_that_carries_half_the_heat": 2.6}, "heat_carriers_along_the_worst_direction": {"median_speed_km_per_s": 1.7, "median_lifetime_ps": 4.1, "percent_of_heat_capacity_that_carries_half_the_heat": 0.9}, "frequency_below_which_heat_is_carried_cm-1": {"50%": 108, "90%": 284}, "percent_of_heat_by_frequency_cm-1": {"0 to 50": 13, "50 to 100": 32, "100 to 150": 20, "150 to 200": 15, "200 to 250": 8, "250 to 300": 3, "300 to 350": 3, "350 to 400": 2, "over 400": 5}, "percent_of_heat_by_branch": {"1": 18, "2": 20, "3": 18, "4": 7, "5": 9, "6": 4, "7 to 30": 25}, "modes_that_carry_the_most_heat": [{"branch": 3, "at": "q = (0, 1/15, 1/7)", "equivalent_wavevectors": 4, "frequency_cm-1": 65, "speed_km_per_s": 7.9, "lifetime_ps": 11, "percent_of_heat": 2.1}, {"branch": 3, "at": "q = (0, 1/15, 0)", "equivalent_wavevectors": 2, "frequency_cm-1": 64, "speed_km_per_s": 8.2, "lifetime_ps": 16, "percent_of_heat": 2.1}, {"branch": 2, "at": "q = (1/9, 1/15, 0)", "equivalent_wavevectors": 4, "frequency_cm-1": 50, "speed_km_per_s": 4.9, "lifetime_ps": 20, "percent_of_heat": 1.5}, {"branch": 3, "at": "q = (1/9, 1/15, −1/7)", "equivalent_wavevectors": 4, "frequency_cm-1": 71, "speed_km_per_s": 7.4, "lifetime_ps": 8.1, "percent_of_heat": 1.3}, {"branch": 3, "at": "q = (1/9, 1/15, 0)", "equivalent_wavevectors": 4, "frequency_cm-1": 75, "speed_km_per_s": 7.0, "lifetime_ps": 7.4, "percent_of_heat": 1.1}, {"branch": 2, "at": "q = (0, 1/15, 0)", "equivalent_wavevectors": 2, "frequency_cm-1": 32, "speed_km_per_s": 4.2, "lifetime_ps": 32, "percent_of_heat": 1.1}, {"branch": 2, "at": "q = (1/9, 0, 0)", "equivalent_wavevectors": 2, "frequency_cm-1": 28, "speed_km_per_s": 4.1, "lifetime_ps": 38, "percent_of_heat": 1.1}, {"branch": 2, "at": "q = (1/9, 1/15, −1/7)", "equivalent_wavevectors": 4, "frequency_cm-1": 53, "speed_km_per_s": 4.7, "lifetime_ps": 16, "percent_of_heat": 1.0}], "heat_capacity_weighted_anharmonic_linewidth_percent_of_frequency": 2.8, "cubic_forces_at_classical_thermal_displacements_percent_of_harmonic": 21, "four_phonon_percent_of_heat_carrying_phonons_scattering": 12, "tunnelling_percent_of_conductivity": 6}, "structure": {"cell": {"a": 5.544, "b": 2.977, "c": 7.28, "beta": 99.1}, "sites": [["Mg", "2e", 0.1882, 0.25, 0.1385], ["Ge", "2e", 0.2827, 0.25, 0.6997], ["O", "2e", 0.0713, 0.25, 0.8556], ["O", "2e", 0.5788, 0.25, 0.8145], ["O", "2e", 0.7678, 0.25, 0.4361]], "relaxed_in": "r²SCAN+rVV10", "starting_structure": "a calculated one from the Alexandria database"}, "ground_state": {"method": "r²SCAN+rVV10", "program": "dft", "energy_above_hull_meV_per_atom": 68, "magnetic_order": "none"}, "notes_on_the_results": {"notes": ["The direction of the lowest principal value lies 5° from the normal to a and b.", "The conductivity would be 17% higher without four-phonon scattering, and 10% lower in the relaxation-time approximation.", "Our own correction for the longest sound waves, which phono3py's mesh samples poorly, gives 7% of the conductivity.", "The grains' walls are taken to scatter every phonon. The conductivity in grains includes 0.54 W/(m K) of tunnelling, which was calculated again with the walls' scattering added to the modes' widths. The values by axis within one grain include tunnelling.", "Tunnelling isn't calculated again for the mean values without four-phonon scattering and with one isotope of each element, but is held at 0.53 W/(m K).", "By the fitted force constants, the lowest optical mode at Γ is 89 cm⁻¹, moving the atoms mostly along b, with 65% of its kinetic energy on Ge, 25% on O (12% on O3) and 10% on Mg; and the lowest mode of the waves that double the cell, at q = (0, 0, 1/2), is 19 cm⁻¹, moving the atoms mostly along b, with 45% of its kinetic energy on Ge, 35% on O (13% on O2 and 12% on O1) and 20% on Mg. Under 40 cm⁻¹ the fit can be off by tens of cm⁻¹, and can hide a weak instability. A mode can be low because its atoms are heavy, so these shares needn't show which atom is held most loosely.", "In its harmonic spectrum, by frozen waves, a mode at Γ or on the zone's boundary is too soft, beside the calculation's noise, to be sure of its frequency or that it's real.", "The remaining notes are on the crystal's structure and ground state.", "Another structure of this formula, a measured one (COD 9003753) in space group R-3, lies 68 meV per atom below the crystal."]}, "run_times": {"this_property": ["Drawing of randomly displaced supercells: 2 s on 4 vCPUs (Intel Xeon).", "r²SCAN+rVV10 single point, 70 runs: from 5 s (50 atoms, 10 k-points) to 14 s (50 atoms, 15 k-points) on 16 vCPUs (AMD EPYC), summing to 9.3 min.", "r²SCAN+rVV10 single point, 76 runs: from 8 s (30 atoms, 2×2×2 k-mesh) to 18 s (40 atoms, 2×2×2 k-mesh) on 4 vCPUs (AMD EPYC), summing to 17 min.", "r²SCAN DFPT permittivity and Born charges with their ground state (10 atoms, 84 k-points, further k-points of its own for the field's response): 9 s on 16 vCPUs (AMD EPYC).", "phono3py and FourPhonon, phonon Boltzmann transport with three-phonon scattering and randomly sampled four-phonon processes, after a fit of force constants to given forces (10 atoms, 945 three-phonon q-points): 7.0 min on 16 vCPUs (AMD EPYC).", "Together these used 5.5 vCPU-hours."]}}